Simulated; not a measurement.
{"formula": "NaCrSi2O6", "space_group": "C2/c", "property": "band gap and magnetic moments under pressure", "method": {"name": "r²SCAN+U (U = 1 eV on Cr), from cells of slightly less and more volume with the shape and atoms relaxed, at 0 K", "program": "dft", "known_error": "In our tests of r²SCAN on nine mostly stiff crystals without moments, the gap's dE/d ln V was on average 1.0 eV from the measured one and its dE/dP 7 meV per GPa, though a soft crystal's error per GPa can be many times that, and those tests say nothing of a magnet's slopes."}, "notes": ["The remaining notes are on the crystal's structure and ground state.", "In our tests on oxides, the gap in r²SCAN with a U missed measured ones by 0.5 eV on average, and was about as often too wide as too narrow.", "r²SCAN+U can choose the wrong magnetic order, or give one to a crystal that really has none."], "caution": "The crystal's structure or ground state is in some doubt; see the notes after the results.", "structure": {"cell": {"a": 9.593, "b": 8.714, "c": 5.28, "beta": 107.68}, "sites": [["Na", "4e", 0, 0.2006, 0.25], ["Cr", "4e", 0, 0.5924, 0.25], ["Si", "8f", 0.2072, 0.0916, 0.7648], ["O", "8f", 0.114, 0.4201, 0.1375], ["O", "8f", 0.1393, 0.2589, 0.6944], ["O", "8f", 0.1467, 0.0097, 0.9899]], "relaxed_in": "r²SCAN+U (U = 1 eV on Cr)", "starting_structure": "a measured one from the Crystallography Open Database"}, "values": {"gap_slope_with_pressure_meV_per_GPa": 36.6, "gap_slope_with_log_volume_eV": -4.8, "least_direct_gap_slope_with_log_volume_eV": -4.07, "log_moment_slope_with_log_volume": 0.1, "hydrostatic_bulk_modulus_GPa": 131}, "measured": ["The measured bulk modulus is 134 GPa, with a fitted pressure derivative of 2.0, by high-pressure x-ray diffraction, on a single crystal (Origlieri et al., American Mineralogist, 2003).", "A bulk modulus that is fitted to volumes under pressure depends on how fast the fit lets it rise with pressure, and can be off by several per cent. At room temperature it also tends to lie below its value at 0 K.", "Measured: bulk modulus 127.5 GPa (single crystal, single-crystal X-ray P-V data to 9.28 GPa)."], "ground_state": {"method": "r²SCAN+U", "program": "dft", "energy_above_hull_meV_per_atom": 0, "band_gap_eV": 3.28, "magnetic_order": "ferromagnetic", "kind_of_order_is_decided_in_this_method": false}, "notes_on_the_results": {"notes": ["With 2% less and more volume (steps of 0.02 in ln V), and the shape and atoms relaxed, in the same magnetic order, the pressure changes by +2.71 and −2.54 GPa, which is a bulk modulus of 131 GPa. Each 1% of volume changes a by 0.37%, b by 0.35% and c by 0.35%, and the angles too.", "The r²SCAN+U gap changes by +94 meV when squeezed and by −98 meV when stretched, so dE/d ln V is −4.80 eV and dE/dP is 36.6 meV per GPa.", "The least direct gap changes by +79 meV when squeezed and by −83 meV when stretched, so its dE/d ln V is −4.07 eV and its dE/dP is 31.0 meV per GPa.", "The integral of the spin density's size, which is 0.31 μB per atom, changes by −0.19% when squeezed and by +0.20% when stretched, so d ln m/d ln V is 0.10. The net moment doesn't change.", "The remaining notes are on the crystal's structure and ground state.", "The magnetic order is undecided, since the lowest states are too close to rank with confidence.", "The gap depends on the order: in r²SCAN+U and on the same k-points, another state, with opposed spins and no net moment, has a gap that is 0.12 eV wider."]}, "run_times": {"this_property": ["r²SCAN+U relaxation in a fixed cell, 9 runs (20 atoms, 175 k-points, spin-polarised): from 18 s (2 steps) to 32 s (6 steps) on 16 vCPUs (AMD EPYC), summing to 3.9 min.", "r²SCAN+U single point with band energies, 3 runs (20 atoms, 175 k-points, bands at 62 k-points, spin-polarised): 23 to 27 s each on 16 vCPUs (AMD EPYC), summing to 75 s.", "Together these used 83 vCPU-minutes."]}}